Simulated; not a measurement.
{"formula": "CdTeF6", "space_group": "R-3", "property": "spin–orbit splittings at the band edges", "method": {"name": "r²SCAN with spin–orbit coupling", "program": "dft", "known_error": "In our tests on 11 semiconductors with no atom heavier than tellurium, r²SCAN's split-off energies were typically 5% under the measured ones (in Carrier and Wei, arXiv:cond-mat/0403409), while its gaps are usually too narrow, and its spin splittings have had only one test against measurement (Sakano et al., arXiv:1205.3005)."}, "notes": ["The bands, and so the gap, were made self-consistent with spin–orbit coupling, with no atom moved.", "The crystal has an inversion, which with time reversal keeps every level twofold, so no band's spins are split.", "Coordinates of k are in the reciprocal axes of the conventional cell.", "The remaining notes are on the crystal's structure and ground state.", "The gap of a halide in r²SCAN is typically 25 to 35% too narrow, by our tests."], "values": {"r²SCAN_gap_without_the_coupling_eV": 3.64, "r²SCAN_gap_with_the_coupling_eV": 3.56, "valence_top_at": "zone-boundary point k = (0, 0.5, 1)", "conduction_bottom_at": "zone-boundary point k = (0.5, 0, 0.5)", "valence_spin_splitting_meV": 0, "valence_spin_splitting_coefficient_α_eV_Å": 0, "conduction_spin_splitting_meV": 0, "conduction_spin_splitting_coefficient_α_eV_Å": 0}, "structure": {"cell": {"a": 5.421, "c": 15.376}, "sites": [["Cd", "3a", 0, 0, 0], ["Te", "3b", 0, 0, 0.5], ["F", "18f", 0.0121, 0.3694, 0.2462]], "relaxed_in": "r²SCAN", "starting_structure": "a calculated one, made by putting other elements into a structure from the Materials Project or the Crystallography Open Database and relaxing it with the learned potential PET-OMat"}, "ground_state": {"method": "r²SCAN", "program": "dft", "energy_above_hull_meV_per_atom": 107, "magnetic_order": "none"}, "notes_on_the_results": {"notes": ["Without the coupling, neither edge is a threefold level that lies clear of the other bands, so no split-off energy is given."]}, "run_times": {"this_property": ["r²SCAN+SOC single point with band energies (8 atoms, 81 k-points, with a search for the band edges over many further k-points): 8 s on 16 vCPUs (Intel Xeon)."]}}